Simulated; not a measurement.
{"formula": "CdSO4·H2O", "space_group": "P2_1/c", "property": "infrared spectrum", "method": {"name": "r²SCAN, from the harmonic vibrations at Γ and the Born charges", "program": "dft", "known_error": "In our tests of r²SCAN on 200 measured infrared and Raman lines of 41 crystals, half of the frequencies were within 1.6% and nine in ten within 7%, soft ones worst, but no intensity was compared with a measurement."}, "notes": ["By symmetry, the optical modes are 27Ag + 27Bg, seen in Raman spectra alone; and 26Au + 25Bu, seen in infrared spectra alone.", "Only a few kinds of bond are examined in naming a mode's motion, so it may also stretch others.", "The lines are at their harmonic, transverse frequencies. Stability away from Γ wasn't calculated. Intensities are areas, averaged over directions and for a mole of the formula as it's written. A relative one has the largest as 100, and is null where symmetry forbids the line. Brackets give the direction of the field that is absorbed. Only the main shares of the kinetic energy are given.", "Harmonic stretches of bonds to H lie several per cent above the real ones.", "The remaining notes are on the crystal's structure and ground state.", "The gap in r²SCAN is typically 20 to 30% too narrow, by our tests."], "caution": "Some of these results are doubtful; see the notes after them.", "values": {"infrared_active_lines": 51, "strongest_line_cm-1": 3251, "its_intensity_km_per_mol": 1862, "total_intensity_km_per_mol": 7852, "highest_polar_longitudinal_frequency_cm-1": 3343, "lines": [{"frequency_cm-1": 53, "symmetry": "Ag", "relative_intensity": null, "raman_active": true, "kinetic_energy": "Cd 90%"}, {"frequency_cm-1": 68, "symmetry": "Bu (⊥ b)", "relative_intensity": 1, "raman_active": false, "kinetic_energy": "Cd 75%, O 18%"}, {"frequency_cm-1": 70, "symmetry": "Bg", "relative_intensity": null, "raman_active": true, "kinetic_energy": "Cd 65%, O 28%"}, {"frequency_cm-1": 71, "symmetry": "Ag", "relative_intensity": null, "raman_active": true, "kinetic_energy": "Cd 59%, O 27%"}, {"frequency_cm-1": 73, "symmetry": "Ag", "relative_intensity": null, "raman_active": true, "kinetic_energy": "Cd 61%, O 30%"}, {"frequency_cm-1": 83, "symmetry": "Au (∥ b)", "relative_intensity": 0, "raman_active": false, "kinetic_energy": "Cd 63%, O 35%"}, {"frequency_cm-1": 90, "symmetry": "Bg", "relative_intensity": null, "raman_active": true, "kinetic_energy": "O 52%, Cd 27%, S 20%", "motion": "shifts SO₄ groups"}, {"frequency_cm-1": 93, "symmetry": "Bg", "relative_intensity": null, "raman_active": true, "kinetic_energy": "Cd 76%, O 16%"}, {"frequency_cm-1": 95, "symmetry": "Au (∥ b)", "relative_intensity": 0, "raman_active": false, "kinetic_energy": "O 70%, S 29%", "motion": "shifts SO₄ groups"}, {"frequency_cm-1": 98, "symmetry": "Bu (⊥ b)", "relative_intensity": 2, "raman_active": false, "kinetic_energy": "O 69%, Cd 24%"}, {"frequency_cm-1": 99, "symmetry": "Ag", "relative_intensity": null, "raman_active": true, "kinetic_energy": "O 65%, Cd 30%"}, {"frequency_cm-1": 109, "symmetry": "Bg", "relative_intensity": null, "raman_active": true, "kinetic_energy": "O 77%, Cd 19%", "motion": "turns SO₄ groups"}, {"frequency_cm-1": 111, "symmetry": "Au (∥ b)", "relative_intensity": 0, "raman_active": false, "kinetic_energy": "Cd 82%"}, {"frequency_cm-1": 115, "symmetry": "Bg", "relative_intensity": null, "raman_active": true, "kinetic_energy": "O 60%, Cd 30%"}, {"frequency_cm-1": 118, "symmetry": "Bu (⊥ b)", "relative_intensity": 2, "raman_active": false, "kinetic_energy": "O 76%, Cd 20%", "motion": "turns SO₄ groups"}, {"frequency_cm-1": 119, "symmetry": "Ag", "relative_intensity": null, "raman_active": true, "kinetic_energy": "O 80%, S 19%", "motion": "shifts SO₄ groups"}, {"frequency_cm-1": 122, "symmetry": "Au (∥ b)", "relative_intensity": 0, "raman_active": false, "kinetic_energy": "O 94%", "motion": "turns SO₄ groups"}, {"frequency_cm-1": 129, "symmetry": "Ag", "relative_intensity": null, "raman_active": true, "kinetic_energy": "O 87%", "motion": "turns SO₄ groups"}, {"frequency_cm-1": 145, "symmetry": "Bu (⊥ b)", "relative_intensity": 0, "raman_active": false, "kinetic_energy": "O 83%"}, {"frequency_cm-1": 146, "symmetry": "Au (∥ b)", "relative_intensity": 2, "raman_active": false, "kinetic_energy": "O 60%, Cd 27%"}, {"frequency_cm-1": 155, "symmetry": "Au (∥ b)", "relative_intensity": 0, "raman_active": false, "kinetic_energy": "O 60%, Cd 21%, S 18%", "motion": "shifts SO₄ groups"}, {"frequency_cm-1": 170, "symmetry": "Bg", "relative_intensity": null, "raman_active": true, "kinetic_energy": "O 78%, S 20%", "motion": "shifts SO₄ groups"}, {"frequency_cm-1": 174, "symmetry": "Bg", "relative_intensity": null, "raman_active": true, "kinetic_energy": "O 64%, Cd 24%"}, {"frequency_cm-1": 177, "symmetry": "Bu (⊥ b)", "relative_intensity": 4, "raman_active": false, "kinetic_energy": "O 44%, Cd 44%"}, {"frequency_cm-1": 189, "symmetry": "Ag", "relative_intensity": null, "raman_active": true, "kinetic_energy": "O 65%, Cd 19%"}, {"frequency_cm-1": 194, "symmetry": "Bu (⊥ b)", "relative_intensity": 1, "raman_active": false, "kinetic_energy": "O 74%"}, {"frequency_cm-1": 196, "symmetry": "Ag", "relative_intensity": null, "raman_active": true, "kinetic_energy": "O 79%"}, {"frequency_cm-1": 203, "symmetry": "Bg", "relative_intensity": null, "raman_active": true, "kinetic_energy": "O 83%", "motion": "turns SO₄ groups"}, {"frequency_cm-1": 203, "symmetry": "Au (∥ b)", "relative_intensity": 1, "raman_active": false, "kinetic_energy": "O 82%", "motion": "stretches Cd–O"}, {"frequency_cm-1": 229, "symmetry": "Bg", "relative_intensity": null, "raman_active": true, "kinetic_energy": "O 59%, Cd 31%"}, {"frequency_cm-1": 239, "symmetry": "Au (∥ b)", "relative_intensity": 0, "raman_active": false, "kinetic_energy": "O 67%, Cd 24%", "motion": "stretches Cd–O"}, {"frequency_cm-1": 244, "symmetry": "Bu (⊥ b)", "relative_intensity": 0, "raman_active": false, "kinetic_energy": "O 82%", "motion": "turns SO₄ groups"}, {"frequency_cm-1": 257, "symmetry": "Bg", "relative_intensity": null, "raman_active": true, "kinetic_energy": "O 86%", "motion": "shifts H₂O groups"}, {"frequency_cm-1": 260, "symmetry": "Ag", "relative_intensity": null, "raman_active": true, "kinetic_energy": "O 76%", "motion": "stretches Cd–O"}, {"frequency_cm-1": 267, "symmetry": "Au (∥ b)", "relative_intensity": 3, "raman_active": false, "kinetic_energy": "O 85%", "motion": "shifts H₂O groups"}, {"frequency_cm-1": 269, "symmetry": "Ag", "relative_intensity": null, "raman_active": true, "kinetic_energy": "O 86%"}, {"frequency_cm-1": 275, "symmetry": "Bu (⊥ b)", "relative_intensity": 5, "raman_active": false, "kinetic_energy": "O 82%", "motion": "shifts H₂O groups"}, {"frequency_cm-1": 283, "symmetry": "Bu (⊥ b)", "relative_intensity": 1, "raman_active": false, "kinetic_energy": "O 87%", "motion": "shifts H₂O groups"}, {"frequency_cm-1": 289, "symmetry": "Ag", "relative_intensity": null, "raman_active": true, "kinetic_energy": "O 84%", "motion": "shifts H₂O groups"}, {"frequency_cm-1": 290, "symmetry": "Bg", "relative_intensity": null, "raman_active": true, "kinetic_energy": "O 85%", "motion": "shifts H₂O groups"}, {"frequency_cm-1": 293, "symmetry": "Au (∥ b)", "relative_intensity": 0, "raman_active": false, "kinetic_energy": "O 90%", "motion": "shifts H₂O groups"}, {"frequency_cm-1": 323, "symmetry": "Ag", "relative_intensity": null, "raman_active": true, "kinetic_energy": "O 84%", "motion": "shifts H₂O groups"}, {"frequency_cm-1": 323, "symmetry": "Bu (⊥ b)", "relative_intensity": 0, "raman_active": false, "kinetic_energy": "O 87%", "motion": "shifts H₂O groups"}, {"frequency_cm-1": 333, "symmetry": "Au (∥ b)", "relative_intensity": 0, "raman_active": false, "kinetic_energy": "O 81%", "motion": "shifts H₂O groups"}, {"frequency_cm-1": 335, "symmetry": "Bg", "relative_intensity": null, "raman_active": true, "kinetic_energy": "O 82%", "motion": "shifts H₂O groups"}, {"frequency_cm-1": 405, "symmetry": "Bg", "relative_intensity": null, "raman_active": true, "kinetic_energy": "O 99%", "motion": "bends SO₄ groups"}, {"frequency_cm-1": 408, "symmetry": "Ag", "relative_intensity": null, "raman_active": true, "kinetic_energy": "O 100%", "motion": "bends SO₄ groups"}, {"frequency_cm-1": 411, "symmetry": "Bu (⊥ b)", "relative_intensity": 0, "raman_active": false, "kinetic_energy": "O 99%", "motion": "bends SO₄ groups"}, {"frequency_cm-1": 414, "symmetry": "Au (∥ b)", "relative_intensity": 0, "raman_active": false, "kinetic_energy": "O 99%", "motion": "bends SO₄ groups"}, {"frequency_cm-1": 492, "symmetry": "Ag", "relative_intensity": null, "raman_active": true, "kinetic_energy": "O 98%", "motion": "bends SO₄ groups"}, {"frequency_cm-1": 505, "symmetry": "Au (∥ b)", "relative_intensity": 0, "raman_active": false, "kinetic_energy": "O 97%", "motion": "bends SO₄ groups"}, {"frequency_cm-1": 509, "symmetry": "Bg", "relative_intensity": null, "raman_active": true, "kinetic_energy": "O 97%", "motion": "bends SO₄ groups"}, {"frequency_cm-1": 517, "symmetry": "Bu (⊥ b)", "relative_intensity": 0, "raman_active": false, "kinetic_energy": "O 97%", "motion": "bends SO₄ groups"}, {"frequency_cm-1": 579, "symmetry": "Au (∥ b)", "relative_intensity": 2, "raman_active": false, "kinetic_energy": "O 73%, S 23%", "motion": "bends SO₄ groups"}, {"frequency_cm-1": 581, "symmetry": "Bu (⊥ b)", "relative_intensity": 3, "raman_active": false, "kinetic_energy": "O 75%, S 25%", "motion": "bends SO₄ groups"}, {"frequency_cm-1": 583, "symmetry": "Ag", "relative_intensity": null, "raman_active": true, "kinetic_energy": "O 75%, S 22%", "motion": "bends SO₄ groups"}, {"frequency_cm-1": 592, "symmetry": "Bg", "relative_intensity": null, "raman_active": true, "kinetic_energy": "O 78%, S 22%", "motion": "bends SO₄ groups"}, {"frequency_cm-1": 600, "symmetry": "Ag", "relative_intensity": null, "raman_active": true, "kinetic_energy": "O 73%, S 24%", "motion": "bends SO₄ groups"}, {"frequency_cm-1": 600, "symmetry": "Au (∥ b)", "relative_intensity": 2, "raman_active": false, "kinetic_energy": "O 74%, S 23%", "motion": "bends SO₄ groups"}, {"frequency_cm-1": 601, "symmetry": "Bu (⊥ b)", "relative_intensity": 0, "raman_active": false, "kinetic_energy": "O 75%, S 22%", "motion": "bends SO₄ groups"}, {"frequency_cm-1": 606, "symmetry": "Bg", "relative_intensity": null, "raman_active": true, "kinetic_energy": "O 75%, S 23%", "motion": "bends SO₄ groups"}, {"frequency_cm-1": 633, "symmetry": "Au (∥ b)", "relative_intensity": 0, "raman_active": false, "kinetic_energy": "O 67%, S 18%, H 15%", "motion": "bends SO₄ groups"}, {"frequency_cm-1": 641, "symmetry": "Ag", "relative_intensity": null, "raman_active": true, "kinetic_energy": "O 64%, H 18%, S 18%", "motion": "bends SO₄ groups"}, {"frequency_cm-1": 641, "symmetry": "Bu (⊥ b)", "relative_intensity": 10, "raman_active": false, "kinetic_energy": "O 75%, S 22%", "motion": "bends SO₄ groups"}, {"frequency_cm-1": 648, "symmetry": "Bg", "relative_intensity": null, "raman_active": true, "kinetic_energy": "O 78%, S 20%", "motion": "bends SO₄ groups"}, {"frequency_cm-1": 678, "symmetry": "Bu (⊥ b)", "relative_intensity": 5, "raman_active": false, "kinetic_energy": "H 90%", "motion": "turns H₂O groups"}, {"frequency_cm-1": 683, "symmetry": "Au (∥ b)", "relative_intensity": 0, "raman_active": false, "kinetic_energy": "H 75%, O 22%", "motion": "turns H₂O groups"}, {"frequency_cm-1": 691, "symmetry": "Bg", "relative_intensity": null, "raman_active": true, "kinetic_energy": "H 93%", "motion": "turns H₂O groups"}, {"frequency_cm-1": 694, "symmetry": "Ag", "relative_intensity": null, "raman_active": true, "kinetic_energy": "H 73%, O 25%", "motion": "turns H₂O groups"}, {"frequency_cm-1": 873, "symmetry": "Bu (⊥ b)", "relative_intensity": 6, "raman_active": false, "kinetic_energy": "H 96%", "motion": "turns H₂O groups"}, {"frequency_cm-1": 877, "symmetry": "Au (∥ b)", "relative_intensity": 0, "raman_active": false, "kinetic_energy": "H 94%", "motion": "turns H₂O groups"}, {"frequency_cm-1": 883, "symmetry": "Ag", "relative_intensity": null, "raman_active": true, "kinetic_energy": "H 95%", "motion": "turns H₂O groups"}, {"frequency_cm-1": 887, "symmetry": "Bg", "relative_intensity": null, "raman_active": true, "kinetic_energy": "H 95%", "motion": "turns H₂O groups"}, {"frequency_cm-1": 929, "symmetry": "Bu (⊥ b)", "relative_intensity": 25, "raman_active": false, "kinetic_energy": "H 86%", "motion": "turns H₂O groups"}, {"frequency_cm-1": 936, "symmetry": "Au (∥ b)", "relative_intensity": 0, "raman_active": false, "kinetic_energy": "H 87%", "motion": "turns H₂O groups"}, {"frequency_cm-1": 968, "symmetry": "Bg", "relative_intensity": null, "raman_active": true, "kinetic_energy": "H 53%, O 44%"}, {"frequency_cm-1": 969, "symmetry": "Ag", "relative_intensity": null, "raman_active": true, "kinetic_energy": "H 74%, O 25%", "motion": "turns H₂O groups"}, {"frequency_cm-1": 981, "symmetry": "Bu (⊥ b)", "relative_intensity": 4, "raman_active": false, "kinetic_energy": "O 95%", "motion": "stretches S–O symmetrically"}, {"frequency_cm-1": 986, "symmetry": "Au (∥ b)", "relative_intensity": 0, "raman_active": false, "kinetic_energy": "O 95%", "motion": "stretches S–O symmetrically"}, {"frequency_cm-1": 992, "symmetry": "Ag", "relative_intensity": null, "raman_active": true, "kinetic_energy": "O 80%, H 17%", "motion": "stretches S–O"}, {"frequency_cm-1": 998, "symmetry": "Bg", "relative_intensity": null, "raman_active": true, "kinetic_energy": "O 62%, H 37%", "motion": "stretches S–O symmetrically"}, {"frequency_cm-1": 1040, "symmetry": "Ag", "relative_intensity": null, "raman_active": true, "kinetic_energy": "O 53%, S 44%", "motion": "stretches S–O antisymmetrically"}, {"frequency_cm-1": 1058, "symmetry": "Bg", "relative_intensity": null, "raman_active": true, "kinetic_energy": "O 55%, S 44%", "motion": "stretches S–O antisymmetrically"}, {"frequency_cm-1": 1058, "symmetry": "Au (∥ b)", "relative_intensity": 47, "raman_active": false, "kinetic_energy": "O 55%, S 44%", "motion": "stretches S–O antisymmetrically"}, {"frequency_cm-1": 1070, "symmetry": "Ag", "relative_intensity": null, "raman_active": true, "kinetic_energy": "O 60%, S 39%", "motion": "stretches S–O antisymmetrically"}, {"frequency_cm-1": 1071, "symmetry": "Bu (⊥ b)", "relative_intensity": 24, "raman_active": false, "kinetic_energy": "O 52%, S 44%", "motion": "stretches S–O antisymmetrically"}, {"frequency_cm-1": 1089, "symmetry": "Bu (⊥ b)", "relative_intensity": 29, "raman_active": false, "kinetic_energy": "O 59%, S 39%", "motion": "stretches S–O antisymmetrically"}, {"frequency_cm-1": 1094, "symmetry": "Au (∥ b)", "relative_intensity": 1, "raman_active": false, "kinetic_energy": "O 55%, S 40%", "motion": "stretches S–O antisymmetrically"}, {"frequency_cm-1": 1110, "symmetry": "Bg", "relative_intensity": null, "raman_active": true, "kinetic_energy": "O 58%, S 42%", "motion": "stretches S–O antisymmetrically"}, {"frequency_cm-1": 1170, "symmetry": "Ag", "relative_intensity": null, "raman_active": true, "kinetic_energy": "O 54%, S 45%", "motion": "stretches S–O antisymmetrically"}, {"frequency_cm-1": 1175, "symmetry": "Au (∥ b)", "relative_intensity": 9, "raman_active": false, "kinetic_energy": "O 55%, S 43%", "motion": "stretches S–O antisymmetrically"}, {"frequency_cm-1": 1177, "symmetry": "Bu (⊥ b)", "relative_intensity": 25, "raman_active": false, "kinetic_energy": "O 55%, S 43%", "motion": "stretches S–O antisymmetrically"}, {"frequency_cm-1": 1180, "symmetry": "Bg", "relative_intensity": null, "raman_active": true, "kinetic_energy": "O 54%, S 43%", "motion": "stretches S–O antisymmetrically"}, {"frequency_cm-1": 1654, "symmetry": "Au (∥ b)", "relative_intensity": 8, "raman_active": false, "kinetic_energy": "H 94%", "motion": "bends H₂O groups"}, {"frequency_cm-1": 1657, "symmetry": "Ag", "relative_intensity": null, "raman_active": true, "kinetic_energy": "H 94%", "motion": "bends H₂O groups"}, {"frequency_cm-1": 1664, "symmetry": "Bg", "relative_intensity": null, "raman_active": true, "kinetic_energy": "H 94%", "motion": "bends H₂O groups"}, {"frequency_cm-1": 1667, "symmetry": "Bu (⊥ b)", "relative_intensity": 1, "raman_active": false, "kinetic_energy": "H 93%", "motion": "bends H₂O groups"}, {"frequency_cm-1": 3229, "symmetry": "Ag", "relative_intensity": null, "raman_active": true, "kinetic_energy": "H 93%", "motion": "stretches O–H"}, {"frequency_cm-1": 3234, "symmetry": "Au (∥ b)", "relative_intensity": 0, "raman_active": false, "kinetic_energy": "H 93%", "motion": "stretches O–H"}, {"frequency_cm-1": 3241, "symmetry": "Bg", "relative_intensity": null, "raman_active": true, "kinetic_energy": "H 94%", "motion": "stretches O–H"}, {"frequency_cm-1": 3251, "symmetry": "Bu (⊥ b)", "relative_intensity": 100, "raman_active": false, "kinetic_energy": "H 93%", "motion": "stretches O–H"}, {"frequency_cm-1": 3286, "symmetry": "Ag", "relative_intensity": null, "raman_active": true, "kinetic_energy": "H 95%", "motion": "stretches O–H"}, {"frequency_cm-1": 3291, "symmetry": "Bg", "relative_intensity": null, "raman_active": true, "kinetic_energy": "H 94%", "motion": "stretches O–H"}, {"frequency_cm-1": 3294, "symmetry": "Au (∥ b)", "relative_intensity": 89, "raman_active": false, "kinetic_energy": "H 95%", "motion": "stretches O–H"}, {"frequency_cm-1": 3303, "symmetry": "Bu (⊥ b)", "relative_intensity": 3, "raman_active": false, "kinetic_energy": "H 95%", "motion": "stretches O–H"}]}, "structure": {"cell": {"a": 7.646, "b": 7.438, "c": 8.168, "beta": 122.5}, "sites": [["Cd", "4e", 0.2162, 0.2389, 0.4547], ["H", "4e", 0.2071, 0.5199, 0.6908], ["H", "4e", 0.4267, 0.0696, 0.3003], ["S", "4e", 0.2562, 0.6185, 0.2425], ["O", "4e", 0.1135, 0.7356, 0.6148], ["O", "4e", 0.1328, -0.0001, 0.7885], ["O", "4e", 0.2771, 0.098, 0.235], ["O", "4e", 0.3302, 0.5142, 0.1349], ["O", "4e", 0.4351, 0.6979, 0.4161]], "relaxed_in": "r²SCAN", "starting_structure": "a calculated one from the Materials Project"}, "ground_state": {"method": "r²SCAN", "program": "dft", "energy_above_hull_meV_per_atom": 0, "magnetic_order": "none"}, "notes_on_the_results": {"notes": ["The second strongest line, at 3294 cm⁻¹, is 89% as strong as the strongest, so a small error could make them change places.", "The Born charges, as means over directions and each element's atoms, are 2.51 for Cd, 0.68 for H, 3.61 for S and −1.49 for O. A line's dipole needn't follow from the mean Born charges, since their principal values run from 0.30 to 1.37 for H and from −2.59 to −0.86 for O."]}, "run_times": {"this_property": ["r²SCAN DFPT Γ-point phonons, permittivity and Born charges with their ground state (36 atoms, 3×3×3 k-mesh, further k-points of its own for the field's response): 82 s on 16 vCPUs (AMD EPYC)."]}}